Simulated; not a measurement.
{"formula": "CrFe3Ni12", "space_group": "P4/mmm", "property": "band gap", "method": {"name": "HSE06, without phonons or spin–orbit coupling", "program": "dft", "known_error": "In our tests HSE06 closed several narrow gaps, of up to 0.3 eV, and an optical one of 0.75 eV. A zero can also be false where the real crystal has a lower symmetry."}, "notes": ["The remaining notes are on the crystal's structure and ground state.", "r²SCAN puts the magnetic metals Cr, Fe and Co too low in energy beside many of their compounds, so one that has been made can seem unstable, most of all where that element is among its competing phases.", "r²SCAN can give a metal moments that are too large, or that the real one lacks, and can choose the wrong order."], "values": {"band_gap_eV": 0.0}, "structure": {"cell": {"a": 3.524, "c": 14.078}, "sites": [["Cr", "1a", 0, 0, 0], ["Fe", "1b", 0, 0, 0.5], ["Fe", "2g", 0, 0, 0.2505], ["Ni", "1c", 0.5, 0.5, 0], ["Ni", "1d", 0.5, 0.5, 0.5], ["Ni", "2h", 0.5, 0.5, 0.252], ["Ni", "4i", 0, 0.5, 0.1283], ["Ni", "4i", 0, 0.5, 0.3758]], "relaxed_in": "r²SCAN", "starting_structure": "a calculated one from the Alexandria database"}, "ground_state": {"method": "r²SCAN", "program": "dft", "energy_above_hull_meV_per_atom": 7, "band_gap_eV": 0.0, "magnetic_order": "ferromagnetic"}, "notes_on_the_results": {"notes": ["Neither spin has a gap at the Fermi level in HSE06."]}, "run_times": {"this_property": ["HSE06 single point with band energies (16 atoms, 98 k-points, bands at 9 k-points, spin-polarised): 2.2 min on 16 vCPUs (Intel Xeon).", "HSE06 single point (16 atoms, 98 k-points, spin-polarised): 69 s on 16 vCPUs (Intel Xeon).", "Together these used 54 vCPU-minutes."]}}